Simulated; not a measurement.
{"formula": "CsH", "space_group": "Cmcm", "property": "refractive index and optical absorption", "method": {"name": "r²SCAN+rVV10 by independent particles, moved to HSE06's gap, without excitons, local fields, phonons or spin–orbit coupling", "program": "dft", "known_error": "In our tests on 54 crystals with direct gaps over 1.2 eV, it missed the refractive index measured below the gap by 3% on average, while Abbe numbers were about a quarter too high, and absorption near the edge was often only half the measured."}, "notes": ["The onsets share the error of HSE06's gap. In our tests on 150 semiconductors to which it gave 1 to 4 eV, HSE06 missed the measured gap by 0.3 eV on average, and was up to about 1 eV too narrow in ionic ones.", "Coordinates of k are in the reciprocal axes of the conventional cell.", "The remaining notes are on the crystal's structure and ground state.", "The gap in r²SCAN+rVV10 is typically 20 to 30% too narrow, by our tests."], "caution": "The crystal's structure or ground state is in some doubt; see the notes after the results.", "values": {"refractive_index_at_long_wavelengths": 1.78, "electronic_permittivity": 3.19, "refractive_index_at_589_nm": 1.85, "refractive_index_at_589_nm_by_polarisation": {"along a": 1.85, "along b": 1.86, "along c": 1.84}, "birefringence_at_long_wavelengths": 0.013, "birefringence_at_589_nm": 0.02, "abbe_number": 16, "onset_of_direct_absorption_at_1_per_μm_eV": 3.59, "onset_above_band_gap_eV": 0.13, "onset_of_direct_absorption_at_10_per_μm_eV": 4.08, "direct_absorption_at_589_nm_per_μm": 0, "efficiency_of_an_ideal_solar_cell_0.5_μm_thick_by_direct_absorption_percent": 0.9}, "measured": ["Measured on CsH (Fm-3m): refractive index 1.28 (at 589 nm)."], "structure": {"cell": {"a": 3.911, "b": 11.507, "c": 5.014}, "sites": [["Cs", "4c", 0, 0.1208, 0.25], ["H", "4c", 0, 0.3891, 0.25]], "relaxed_in": "r²SCAN+rVV10", "starting_structure": "a calculated one from the Materials Cloud three-dimensional crystals database, as copied in the data set Massive Atomic Diversity"}, "ground_state": {"method": "r²SCAN+rVV10", "program": "dft", "energy_above_hull_meV_per_atom": 16, "magnetic_order": "none"}, "notes_on_the_results": {"notes": ["Every transition is moved up by 0.58 eV, which makes the least direct gap 3.55 eV, as in HSE06. The band gap in HSE06 is 3.46 eV, and without phonons nothing is absorbed between the two.", "The transition across r²SCAN+rVV10's least direct gap, at a point near k = (0.47, 0, 0), is weak: its Kane energy 2|p|²/m is 0.80 eV, as a mean over polarisations (0.00 along a, 2.4 along b and 0.00 along c). The first transition at that point whose mean Kane energy is 1 eV or more lies 0.23 eV higher.", "Some polarisation reaches 1 per μm at 3.56 eV, and at 3.78 eV all of them do, a spread of 0.22 eV. By axis, it is first reached at 3.78 eV along a, 3.56 eV along b and 3.59 eV along c.", "Up to 11 eV, the mean ε₂, smoothed, has peaks of 3.4 at 5.1 eV, 3.0 at 6.3 eV and 2.4 at 7.5 eV.", "The remaining notes are on the crystal's structure and ground state.", "The crystal lies 16 meV per atom above another structure of this formula, one from the Materials Project in space group Pm-3m.", "Another structure of this formula, a measured one (COD 9008622) in space group Fm-3m, lies 9 meV per atom below the crystal."]}, "run_times": {"this_property": ["HSE06 single point with band energies (4 atoms, 72 k-points, bands at 7 k-points): 7 s on 16 vCPUs (AMD EPYC).", "r²SCAN+rVV10 single point with independent-particle optics, 2 runs (4 atoms, 144 k-points): 9 s (1 k-point for the optics, 10 empty bands) and 26 s (21 empty bands) on 4 vCPUs (AMD EPYC).", "Together these used 4.2 vCPU-minutes."]}}